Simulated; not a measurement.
{"formula": "LaY3Cu2", "space_group": "P4/mmm", "property": "relaxed structure and formation energy", "method": {"name": "r²SCAN", "program": "dft", "known_error": "On alloys and other crystals with few anions or none in our tests, it missed measured formation enthalpies by 0.05 eV per atom and volumes by 1.5% on average. Its competing phases and elements may have used any of our builds. Put on one zero, their energies agreed within 0.13 meV per atom in nine of ten, but about one magnetic run in fifty ended in another state."}, "notes": ["A learned potential took the relaxation's first steps, and DFT finished it. No distortion of lower symmetry was looked for, except any that an order of spins or orbitals brings, so the crystal may be unstable against one.", "The hull is built from a list of measured and predicted phases of these elements, in the same method. Most of those were relaxed by a learned potential and then loosely by DFT, which in a few left the potential's cell as it was.", "In our tests the cohesive energies of 22 transition metals missed by 0.4 eV per atom on average, and a compound carries its elements' errors in proportion.", "The states at the Fermi level are averaged over about 0.1 eV.", "A label such as Y1 counts that element's sites, in the structure's order.", "The formation energy is relative to double hcp La, hcp Y (ferromagnetic in r²SCAN, unlike the real metal; the moments lower that metal by about 40 meV per Y atom) and fcc Cu.", "Our list of phases has no other structure of this formula, so none was compared."], "structure": {"cell": {"a": 3.494, "c": 12.604}, "sites": [["La", "1a", 0, 0, 0], ["Y", "1d", 0.5, 0.5, 0.5], ["Y", "2h", 0.5, 0.5, 0.2308], ["Cu", "2g", 0, 0, 0.3606]], "relaxed_in": "r²SCAN", "before_relaxation": {"source": "a calculated one from the Alexandria database", "space_group": "P4/mmm", "cell": {"a": 3.514, "c": 12.435}, "sites": [["La", "1a", 0, 0, 0], ["Y", "1d", 0.5, 0.5, 0.5], ["Y", "2h", 0.5, 0.5, 0.2251], ["Cu", "2g", 0, 0, 0.3579]]}}, "values": {"formation_energy_eV_per_atom": -0.124, "energy_above_hull_meV_per_atom": 37, "cohesive_energy_eV_per_atom": 4.14, "band_gap_eV": 0.0, "states_at_fermi_level_per_eV_per_atom": 0.95, "unenhanced_sommerfeld_coefficient_mJ_per_K2_per_mol_of_atoms": 2.24, "density_g_per_cm3": 5.75, "volume_Å3_per_atom": 25.64, "magnetic_order": "none", "dimensions_of_bonding": 3, "is_polar": false, "nearest_neighbours_Å": {"Y–Cu": 2.96, "La–La": 3.49}, "neighbours": {"La": "4 La at 3.49 Å and 8 Y at 3.82 Å [cuboctahedron]", "Y1": "8 Cu at 3.03 Å and 6 Y (2 at 3.39 and 4 at 3.49 Å)", "Y2": "4 Cu at 2.96 Å, 5 Y (1 at 3.39 and 4 at 3.49 Å) and 4 La at 3.82 Å", "Cu": "8 Y (4 at 2.96 and 4 at 3.03 Å) and 5 Cu (4 at 3.49 and 1 at 3.51 Å)"}, "lowest_mixture_of_other_formulas": [{"formula": "YCu", "space_group": "Pnma", "share_of_atoms": 0.667, "formation_energy_eV_per_atom": -0.242, "structure_is_from": "the Materials Project"}, {"formula": "La", "share_of_atoms": 0.167}, {"formula": "Y", "share_of_atoms": 0.167}], "energy_above_that_mixture_meV_per_atom": 37}, "notes_on_the_results": {"notes": ["The relaxed crystal is itself among the listed phases, one from Alexandria.", "No lower state came from starting with parallel or opposed spins."]}, "run_times": {"relaxation_and_ground_state": ["The learned potential PET-MAD, first guess at the structure, which DFT may not use (6 atoms): 14 s on 4 vCPUs (AMD EPYC).", "r²SCAN single point, 17 runs: from 7 s (6 atoms, 196 k-points, light settings) to 35 s (12 atoms, 100 k-points, spin-polarised, light settings) on 4 vCPUs (AMD EPYC), summing to 4.8 min.", "r²SCAN relaxation (6 atoms, 256 k-points, 5 steps): 18 s on 4 vCPUs (AMD EPYC).", "r²SCAN single point with band energies (6 atoms, 288 k-points, bands at 156 k-points): 20 s on 4 vCPUs (AMD EPYC).", "Together these used 23 vCPU-minutes."]}}